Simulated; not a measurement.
{"formula": "Ta8Au", "space_group": "I4/mmm", "property": "electric field gradients and quadrupole couplings", "method": {"name": "r²SCAN", "program": "dft", "known_error": "These runs use's own PAW data, which differ from the ground state's."}, "notes": ["The gradients are for atoms at rest. Vzz is the tensor's principal value of largest size. A coupling is the size of eQVzz/h, for the isotope's tabulated quadrupole moment Q (Stone, IAEA, INDC(NDS)-0833, 2021). A site's number counts its element's sites in the structure's order.", "Spin–orbit coupling is left out, which can move the gradients at and beside Ta and Au. In our tests it moved some heavy elements' by next to nothing, and Bi's in Bi₂Se₃ by over half."], "caution": "Some of these results are doubtful; see the notes after them.", "structure": {"cell": {"a": 9.666, "c": 3.445}, "sites": [["Ta", "8h", 0.3315, 0.3315, 0], ["Ta", "8i", 0.3322, 0, 0], ["Au", "2a", 0, 0, 0]], "relaxed_in": "r²SCAN", "starting_structure": "a calculated one from the Alexandria database"}, "values": {"sites": {"Ta1": {"Vzz_1e21_V_per_m2": -3.27, "asymmetry": 0.59, "isotope": "181Ta", "quadrupole_coupling_size_MHz": 251, "highest_NQR_line_MHz": 51.8}, "Ta2": {"Vzz_1e21_V_per_m2": 16.6, "asymmetry": 0.31, "isotope": "181Ta", "quadrupole_coupling_size_MHz": 1272, "highest_NQR_line_MHz": 270}, "Au": {"Vzz_1e21_V_per_m2": 7.13, "asymmetry": 0.0, "Vzz_axis": "along c", "isotope": "197Au", "quadrupole_coupling_size_MHz": 94.4, "highest_NQR_line_MHz": 47.2}}}, "ground_state": {"method": "r²SCAN", "program": "dft", "energy_above_hull_meV_per_atom": 0, "magnetic_order": "none"}, "notes_on_the_results": {"notes": ["By Löwdin's projections in the DFT code, Au's d orbitals hold 9.40 electrons, and dxy + dx²−y² − (dxz + dyz)/2 − dz² is −0.05, with z along the axis of Vzz. These counts move charge from anions to cations, so they compare only between sites with like neighbours, and to about 0.03 electron. A positive imbalance makes Vzz more positive, but uneven p orbitals, which aren't counted, often outweigh it.", "The gradient at Au is less sure than the known error says. Those of linear gold(I) were 11 to 38% too small, and those of square-planar gold(III) up to 1.9 mm/s off, most of all where the measured one is near zero.", "At Ta1 and Ta2, a coarser mesh of k-points may change the gradient by up to a quarter, or by 0.04 × 10²¹ V/m² where it is small."]}, "run_times": {"this_property": ["r²SCAN single point with electric field gradients (9 atoms, 2,592 k-points): 2.6 min on 4 vCPUs (Intel Xeon).", "r²SCAN single point with electric field gradients on a coarser k-mesh as a check (9 atoms, 1,296 k-points): 84 s on 4 vCPUs (Intel Xeon).", "r²SCAN single point (9 atoms, 648 k-points): 18 s on 4 vCPUs (AMD EPYC).", "Together these used 17 vCPU-minutes."]}}